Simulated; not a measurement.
{"fragment": "N2H4", "formula": "H4N2", "face": "W(110)", "about": "Part of a network of reactions for the thermal atomic layer deposition of W on itself. The slab was cut from the crystal at rev-vdW-DF2's lattice (a = 3.172 Å), and is 6.7 Å thick, with its lowest 50% of atoms held. In rev-vdW-DF2's tests of this slab with Cl, CO and an adatom, a finer k-mesh than the energies' moved an energy of adsorption by up to 0.04 eV (2.1%), a wider cell (where the site was the same) by 0.010 eV (0.5%), and more held layers by 0.02 eV (0.8%), where the percentages are of those energies' mean size.", "method": "Plane-wave PAW DFT. rev-vdW-DF2 made the structures and vibrations, from starts that learned potentials proposed, and r²SCAN+rVV10, optB88-vdW and RPBE are single points on those structures. optB88-vdW is close kin to rev-vdW-DF2, so their agreement shows little, and RPBE has no dispersion, so it binds large fragments too weakly. A star marks what is adsorbed. Each fragment is alone in its cell on a clean face, where a film that grows is crowded and rough. Energies are electronic, with no zero-point energy unless they say so. The slab is W64, with its lowest 32 atoms held, in a cell of 1.14 nm² by 22.5 Å, with a dipole correction. Its k-mesh is 3×3 for structures and 3×3 for energies, which are extrapolated from a Gaussian smearing of 0.2 eV. Each energy had a search for lower electronic states. rev-vdW-DF2's also tested for a magnet, and the other methods have spin only where it found one. Free molecules and solids were relaxed in rev-vdW-DF2 too, in cells and meshes of their own, and each method has one cutoff for them and the slab. Atoms count as bonded within 1.22 times the sum of their covalent radii plus 0.1 Å, and hollows of different stacking aren't told apart. Wavenumbers are with the slab held still, so by the reduced mass the stretch of a bond to one of its atoms is too low, by up to about half where that atom is much the lighter.", "search": "The learned potential PET-MAD relaxed 40 starts, which were made by docking it at random sites. It then tried 16 changes to the lowest. Another learned potential relaxed 96 more starts. DFT relaxed 4 of the proposed structures.", "known_errors": ["Against 9 binding energies of H, O and small molecules on Ru, Rh and Ir, derived from measurements, the mean absolute error was 0.33 eV (29% of the mean size) in rev-vdW-DF2, 0.49 (43%) in r²SCAN+rVV10, 0.33 (29%) in optB88-vdW and 0.29 (25%) in RPBE. In rev-vdW-DF2, all of them were too strong. RPBE's error is mostly that of NH₃ and two alkanes, which it binds too weakly or not at all. In rev-vdW-DF2, 7 differences between them of over 0.2 eV (0.61 on average) were 25% off, and 100% had the right sign. So rev-vdW-DF2 missed our pass mark (0.2 eV and 25%, with differences under 50% off and 85% right in sign). Trends between faces are barely tested. No measured case had a halogen, a precursor or a large ligand, or was on Mo or a compound.", "A random 75 early fragments were searched again, about three times as hard and from another seed. In rev-vdW-DF2 that found a state over 0.1 eV lower (3% of a mean formation energy) in 6 of them, by at most 0.8 eV. The larger ones among them had had about 50 to 65 starts on PET-MAD, where later ones have 112."], "adsorption_energy_eV": {"reaction": "N2H4(g) → N2H4*", "rev-vdW-DF2": -1.85, "r²SCAN+rVV10": -2.04, "optB88-vdW": -1.8, "RPBE": -1.03, "range": "1.01 eV, 60% of their mean size (0.24 eV without RPBE)", "signs": "agree"}, "formation_energy_eV": {"reaction": "2 NH3(g) → N2H4* + H2(g)", "rev-vdW-DF2": 0.05, "r²SCAN+rVV10": 0.01, "optB88-vdW": 0.08, "RPBE": 0.98, "range": "0.97 eV, 346% of their mean size (0.07 eV without RPBE)", "signs": "too near zero to tell"}, "desorption": {"about": "Whole, by detailed balance with an ideal gas, assuming that every collision sticks with no barrier, on 15 sites a nm². It may react sooner. The adsorbate's atoms vibrate harmonically on a rigid slab, with imaginary modes and those under 50 cm⁻¹ raised to that, which understates the entropy of what is loosely bound.", "°C": [200, 300, 400], "rev-vdW-DF2_zero_point_change_on_adsorbing_eV": 0.08, "free_energy_of_adsorption_at_10_Pa_eV": {"rev-vdW-DF2": [-0.54, -0.28, -0.02], "r²SCAN+rVV10": [-0.73, -0.47, -0.22], "optB88-vdW": [-0.5, -0.24, 0.02], "RPBE": [0.27, 0.53, 0.79]}, "log10_rate_constant_per_s": {"rev-vdW-DF2": [-1.6, 1.6, 3.9], "r²SCAN+rVV10": [-3.7, 0.0, 2.5], "optB88-vdW": [-1.1, 2.0, 4.2], "RPBE": [7.1, 8.8, 10.0], "range": [10.8, 8.8, 7.5], "range_without_RPBE": [2.6, 2.0, 1.7]}}, "in_rev-vdW-DF2": {"bonded": "N to 1 W (×2)", "bonds_to_the_slab_Å": {"N1–W(s)": [2.29], "N4–W(s)": [2.29]}, "own_bonds_Å": {"N1–H2": 1.03, "N1–H3": 1.03, "N1–N4": 1.47, "N4–H5": 1.03, "N4–H6": 1.03}, "bader_charge_e": 0.05, "bader_charges_e": {"N1": -0.74, "H2": 0.39, "H3": 0.38, "N4": -0.74, "H5": 0.38, "H6": 0.39}, "work_function_eV": {"clean": 5.02, "with_it": 3.86}, "d_band_centre_of_the_bonded_atoms_when_clean_eV": 0.0, "largest_move_of_a_slab_atom_Å": 0.08, "wavenumbers_cm-1": "127 145 175 314 397 496 503 871 1049 1071 1143 1317 1522 1532 3242 3249 3333 3334", "poses_and_their_eV_above_it_on_the_structures_mesh": [["N to 1 W (×2)", 0.0], ["N to 1 W (×2)", 0.34], ["N to 1 W", 0.41]], "structure_Å": "N1 0.00 0.00 2.25; H2 0.09 0.99 2.51; H3 0.50 -0.58 2.94; N4 -1.44 -0.32 2.25; H5 -1.94 0.25 2.93; H6 -1.53 -1.32 2.51; W(s) 0.69 -0.18 0.07; W(s) -2.12 -0.14 0.07"}, "run_times": ["a search for a fragment's poses with the learned potential PET-MAD (70 atoms): 84 s on 16 vCPUs (AMD EPYC).", "relaxations with a learned potential, and not DFT (70 atoms): 10 s on one shared H100.", "rev-vdW-DF2 relaxation of a slab, 5 runs (64 to 70 atoms): 78 to 552 s each on 16 vCPUs (AMD EPYC, Intel Xeon).", "rev-vdW-DF2 single point on a slab, with a search for lower electronic states, 3 runs (64 to 70 atoms): 35 to 337 s each on 16 vCPUs (AMD EPYC).", "r²SCAN+rVV10 single point on a slab, with a search for lower electronic states, 2 runs (64 to 70 atoms): 122 to 196 s each on 16 vCPUs (AMD EPYC, Intel Xeon).", "optB88-vdW single point on a slab, with a search for lower electronic states, 2 runs (64 to 70 atoms): 46 to 75 s each on 16 vCPUs (AMD EPYC).", "RPBE single point on a slab, with a search for lower electronic states, 2 runs (64 to 70 atoms): 36 to 64 s each on 16 vCPUs (AMD EPYC, Intel Xeon).", "rev-vdW-DF2 force constants of an adsorbate by finite differences in the DFT code (70 atoms): 777 s on 16 vCPUs (AMD EPYC)."]}